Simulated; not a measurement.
{"formula": "CaZrSiO5", "space_group": "C2/c", "property": "large polarons", "method": {"name": "r²SCAN, by Fröhlich's model and Feynman's solution of it, from the band masses, the Born charges and the vibrations at Γ", "program": "dft", "known_error": "In our tests on six simple semiconductors and halides, the electrons' coupling lay within 20% of the value that follows from measurements in five (listed by Devreese, arXiv:cond-mat/0004497) and was half of it in CuCl (whose measured phonon we took from memory), and holes, edges of d or f bands and compounds of Pb, Bi or Po weren't tested."}, "notes": ["The remaining notes are on the crystal's structure and ground state.", "The gap in r²SCAN is typically 20 to 30% too narrow, by our tests."], "caution": "Some of these results are doubtful; see the notes after them.", "structure": {"cell": {"a": 6.745, "b": 8.947, "c": 7.383, "beta": 113.17}, "sites": [["Ca", "4e", 0, 0.3353, 0.25], ["Zr", "4a", 0, 0, 0], ["Si", "4e", 0, 0.6792, 0.25], ["O", "4e", 0, 0.0881, 0.25], ["O", "8f", 0.1081, 0.2147, 0.6318], ["O", "8f", 0.1734, 0.4343, 0.9072]], "relaxed_in": "r²SCAN", "starting_structure": "a calculated one from the Alexandria database"}, "values": {"electron_frohlich_coupling": null, "electron_polaron_binding_meV": null, "electron_polaron_mass_m_e": null, "hole_frohlich_coupling": null, "hole_polaron_binding_meV": null, "hole_polaron_mass_m_e": null, "mean_longitudinal_polar_phonon_meV": null}, "ground_state": {"method": "r²SCAN", "program": "dft", "energy_above_hull_meV_per_atom": 21, "magnetic_order": "none"}, "notes_on_the_results": {"notes": ["A vibration at Γ is imaginary, at 61i cm⁻¹, so the crystal would distort. That vibration's kinetic energy is 77% Ca and 21% O. The model can't be solved with that vibration. ε∞, which doesn't depend on the vibrations, is 3.44."]}, "run_times": {"this_property": ["r²SCAN DFPT Γ-point phonons, permittivity and Born charges with their ground state (16 atoms, 45 k-points, further k-points of its own for the field's response): 53 s on 16 vCPUs (Intel Xeon).", "r²SCAN single point with band energies, 2 runs (16 atoms, 45 k-points, bands at 105 k-points): 16 to 19 s each on 16 vCPUs (Intel Xeon).", "r²SCAN single point with band energies, 2 runs (16 atoms, 45 k-points, bands at 15 k-points): 12 to 14 s each on 4 vCPUs (Intel Xeon).", "Together these used 25 vCPU-minutes."]}}